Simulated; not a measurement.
{"formula": "Cs2Sn(IO3)6", "space_group": "R-3", "property": "elastic stiffness", "method": {"name": "r²SCAN, from the stresses under strains of about 1% with the atoms relaxed, at 0 K", "program": "dft", "known_error": "In our tests of r²SCAN on semiconductors and insulators without moments, the bulk modulus was typically 6% from the measured one (167 crystals), and the shear modulus 4%, mostly too high (57)."}, "notes": ["The constants are the independent ones, in Voigt's notation, with x along a and y in the plane of a and b.", "The first three moduli are a polycrystal's, as Hill's means of Reuss's and Voigt's bounds, and they give the sound speeds and the Debye temperature. The hydrostatic bulk modulus is a single crystal's, in the limit of zero pressure. The minimum conductivity is Cahill's estimate of what vibrations alone would carry in the same solid fully disordered, at high temperature, and isn't the crystal's.", "An elastically stable crystal can still have unstable vibrations.", "The values leave out spin–orbit coupling.", "The remaining notes are on the crystal's structure and ground state.", "The gap in r²SCAN is typically 20 to 30% too narrow, by our tests."], "values": {"bulk_modulus_GPa": 25.3, "shear_modulus_GPa": 19.5, "young_modulus_GPa": 46.5, "poisson_ratio": 0.19, "elastically_stable": true, "elastic_constants_GPa": {"C11": 59.0, "C12": 18.7, "C13": 6.5, "C33": 49.4, "C44": 17.6, "C14": -3.3, "C15": 2.7}, "density_g_per_cm3": 5.05, "hydrostatic_bulk_modulus_GPa": 25.0, "bulk_modulus_bounds_GPa": [25.0, 25.6], "shear_modulus_bounds_GPa": [18.8, 20.1], "universal_anisotropy_index": 0.38, "bulk_over_shear_modulus": 1.3, "young_moduli_along_x_y_z_GPa": [50.9, 50.9, 48.3], "linear_compressibilities_along_x_y_z_per_TPa": [11.4, 11.4, 17.2], "longitudinal_sound_speed_km_per_s": 3.19, "transverse_sound_speed_km_per_s": 1.96, "mean_sound_speed_km_per_s": 2.17, "debye_temperature_K": 249, "minimum_lattice_thermal_conductivity_W_per_m_K": 0.59}, "structure": {"cell": {"a": 11.768, "c": 11.804}, "sites": [["Cs", "6c", 0, 0, 0.3385], ["Sn", "3a", 0, 0, 0], ["I", "18f", 0.0227, 0.4065, 0.7766], ["O", "18f", 0.0348, 0.5738, 0.3598], ["O", "18f", 0.0557, 0.1544, 0.1094], ["O", "18f", 0.0594, 0.5375, 0.13]], "relaxed_in": "r²SCAN", "starting_structure": "a calculated one from the Materials Cloud three-dimensional crystals database, as copied in the data set Massive Atomic Diversity"}, "ground_state": {"method": "r²SCAN", "program": "dft", "energy_above_hull_meV_per_atom": 0, "magnetic_order": "none"}, "run_times": {"this_property": ["r²SCAN relaxation in a fixed cell for the elastic constants, 5 runs (27 atoms, 54 k-points): from 24 s (6 steps) to 52 s (7 steps) on 16 vCPUs (AMD EPYC), summing to 3.4 min."]}}